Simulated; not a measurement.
{"formula": "SrIn2O4", "space_group": "Pnma", "property": "vacancy", "of": {"defect": "O vacancy", "site": ["O", "4c", 0.4774, 0.25, 0.2828], "charge": 0}, "method": {"name": "r²SCAN supercell, relaxed in a fixed cell", "program": "dft", "known_error": "In 25 pure metals the vacancy's energy was 0.3 eV from the measured one on average and up to 1.1 eV off, and O's in twelve oxides 0.8 eV and up to 1.9; no alloy or metallic compound was checked, and of magnetic compounds only two oxides, whose O vacancies were 0.3 and 0.9 eV too high."}, "notes": ["It is in a supercell of 112 atoms that repeats every 11.8 Å.", "In the compound the chemical potential of O is at most its element's, and wherever it is lower, the vacancy costs less by as much.", "Only the neutral defect was calculated, though in a crystal with a gap a charged one may cost less.", "An element's sites are numbered in the order in which the structure lists them.", "The remaining notes are on the crystal's structure and ground state.", "The gap in r²SCAN is typically 20 to 30% too narrow, by our tests."], "values": {"formation_energy_with_its_atom_put_in_its_element_eV": 4.68, "the_same_with_no_atom_moved_eV": 4.82, "element_as": "O₂ molecules", "change_of_net_moment_muB": 0.0}, "structure": {"cell": {"a": 9.85, "b": 3.276, "c": 11.531}, "sites": [["Sr", "4c", 0.2442, 0.25, 0.1526], ["In", "4c", 0.0695, 0.25, 0.3887], ["In", "4c", 0.0812, 0.25, 0.8939], ["O", "4c", 0.0805, 0.25, 0.5745], ["O", "4c", 0.2933, 0.25, 0.8334], ["O", "4c", 0.3792, 0.25, 0.5211], ["O", "4c", 0.4774, 0.25, 0.2828]], "relaxed_in": "r²SCAN", "starting_structure": "a measured one from the Crystallography Open Database"}, "ground_state": {"method": "r²SCAN", "program": "dft", "energy_above_hull_meV_per_atom": 0, "magnetic_order": "none"}, "notes_on_the_results": {"notes": ["Of the sites that DFT relaxed, the cheapest is O4.", "Relaxing moves the nearest atoms: 3 In by 0.09 Å inwards on average.", "The crystal's gap in r²SCAN is 2.59 eV, and the vacancy leaves 2.0 electrons in it, about 1.7 eV above the valence band.", "A learned potential (PET-OMat) gave DFT its first guesses, and found no other low minimum by pushing the atoms around this vacancy. Also relaxed: O1, 0.11 eV higher (its largest move is In's 0.20 Å and its highest filled level lies about 1.8 eV above the valence band); O2, 0.16 eV higher (its largest move is In's 0.08 Å and its highest filled level lies about 1.5 eV above the valence band); O3, 0.26 eV higher (its largest move is O's 0.07 Å and its highest filled level lies about 2.0 eV above the valence band)."]}, "run_times": {"this_property": ["The learned potential PET-OMat, relaxations of a supercell with a vacancy (111 atoms, 4 defect positions): 55 s on 16 vCPUs (Intel Xeon).", "r²SCAN relaxation in a fixed cell, 5 runs (4 k-points): from 2.9 min (112 atoms, 4 steps) to 5.8 min (111 atoms, 5 steps) on 16 vCPUs (AMD EPYC), summing to 20 min.", "r²SCAN single point, 14 runs (111 atoms): from 40 s (4 k-points) to 3.5 min (4 k-points, spin-polarised) on 16 vCPUs, summing to 26 min.", "r²SCAN single point, 2 runs (28 atoms): 7 s (16 k-points) and 15 s (64 k-points) on 4 vCPUs (AMD EPYC).", "Together these used 13 vCPU-hours.", "Its runs, timed or not, include those on the perfect crystal, but not any shared ones behind its element's energy."]}}